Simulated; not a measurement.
{"formula": "Ga2SbP", "space_group": "I-42d", "property": "surface energy and band edges", "of": {"face": "(1 0 1)", "terminations": ["Sb, with Ga at 0.65 Å beneath it as cut", "Ga, with P at 0.45 Å beneath it as cut"]}, "method": {"name": "r²SCAN on a slab, with HSE06 for the band edges that are marked so", "program": "dft", "known_error": "In our tests on ten faces, ionisation energies were on average 0.4 eV off in HSE06 and 0.8 in r²SCAN, and up to 1.1 and 1.7 too low (MgO), and seven faces' affinities 0.3 and 0.4 eV off on average, and up to 0.9 and 1.2; the surface energy is untested."}, "notes": ["The band edges given are the crystal's own.", "The surface stress is rough: in our test on one face of a metal, it went from 0.8 to 1.9 N/m with the mesh and the thickness.", "The cut breaks 8.0 Ga–Sb (2.63 Å) and 2.7 Ga–P (2.38 Å) bonds per nm², for the two new faces together.", "The slab's two sides differ, so its energy and stress are their means, and any pair of numbers is in the order of the terminations.", "The slab is bare and stoichiometric. A learned potential (PET-OMat) chose its cut and starting positions, from which r²SCAN relaxed it, with its middle held. A reconstruction may have been missed.", "The remaining notes are on the crystal's structure and ground state.", "The gap in r²SCAN is typically 20 to 30% too narrow, by our tests.", "With spin–orbit coupling a gap in r²SCAN is usually too narrow, so it needn't be nearer the real one than the gap without."], "caution": "Some of these results are doubtful; see the notes after them.", "structure": {"cell": {"a": 5.795, "c": 11.494}, "sites": [["Ga", "8d", 0.2872, 0.25, 0.125], ["Sb", "4a", 0, 0, 0], ["P", "4b", 0, 0, 0.5]], "relaxed_in": "r²SCAN", "starting_structure": "a calculated one from the Alexandria database", "slab": {"atoms": 32, "thickness_A": 20.7, "surface_cell": {"a": 5.8, "b": 7.06, "gamma": 114.2}}}, "values": {"mean_surface_energy_J_per_m2": 1.01, "ionisation_energy_eV": [4.62, 5.24], "electron_affinity_eV": [3.39, 4.01], "ionisation_energy_hse06_eV": [4.7, 5.47], "electron_affinity_hse06_eV": [3.1, 3.87], "work_function_eV": [4.37, 4.99], "mean_tensile_surface_stress_averaged_over_directions_N_per_m": 1.3, "outer_atoms_move_out_from_slab_middle_A": [{"Sb": 0.04}, {"Ga": -0.49}]}, "ground_state": {"method": "r²SCAN", "program": "dft", "energy_above_hull_meV_per_atom": 37, "magnetic_order": "none"}, "notes_on_the_results": {"notes": ["Relaxing moves Ga atoms by up to 1.0 Å, so the values are of a face that has rearranged, and may no longer end as it was cut.", "The slab has no gap, because its faces have states of their own or charge passes between them. Moments or a larger reconstruction could open a gap and lower the energy.", "HSE06 was run on a mesh that is coarse for a slab with no gap, so its band edges are less sure.", "The values leave out spin–orbit coupling, which takes the crystal's gap from 1.23 to 1.13 eV, and can move both band edges.", "Another cut of this face gives 0.87 J/m², as the mean of its two sides.", "Another cut of this face gives 0.95 J/m²."]}, "run_times": {"this_property": ["The learned potential PET-OMat, first guess at the structure, which DFT may not use (8 atoms): 10 s on 4 vCPUs (AMD EPYC).", "The learned potential PET-OMat, screening and relaxations of candidate slabs, 4 runs (at most 128 atoms): from 47 s (1 face) to 3.3 min (13 faces) on 16 vCPUs, summing to 6.1 min.", "r²SCAN relaxation in a fixed cell, 11 runs (cell with vacuum): from 18 s (32 atoms, 9 k-points, 4 steps) to 1.8 min (48 atoms, 6 k-points, 15 steps) on 16 vCPUs (AMD EPYC), summing to 10 min.", "r²SCAN single point, 11 runs: from 6 s (8 atoms, 54 k-points) to 2.4 min (8 atoms, 1,040 k-points) on 4 vCPUs (AMD EPYC), summing to 6.3 min.", "r²SCAN single point, 16 runs: from 16 s (48 atoms, 3 k-points, cell with vacuum) to 4.4 min (64 atoms, 50 k-points, cell with vacuum) on 16 vCPUs (AMD EPYC), summing to 16 min.", "r²SCAN single point with band energies, 4 runs (cell with vacuum): from 55 s (32 atoms, 25 k-points, bands at 28 k-points) to 2.2 min (64 atoms, 15 k-points, bands at 18 k-points) on 16 vCPUs (AMD EPYC), summing to 6.4 min.", "r²SCAN single point with band energies, 2 runs (8 atoms, bands at 1 k-point): 8 s (32 k-points) and 10 s (75 k-points) on 4 vCPUs (AMD EPYC).", "HSE06 single point with band energies (8 atoms, 75 k-points, bands at 3 k-points): 33 s on 16 vCPUs (AMD EPYC).", "HSE06 single point, 4 runs (cell with vacuum): from 5.2 min (24 atoms, 9 k-points) to 13 min (48 atoms, 3 k-points) on 16 vCPUs (AMD EPYC), summing to 35 min.", "HSE06 single point, unfinished (48 atoms, 6 k-points, cell with vacuum): 5.0 h on 16 vCPUs (AMD EPYC).", "Together these used 100 vCPU-hours.", "These runs were for 5 cuts of its faces together."]}}